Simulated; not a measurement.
{"formula": "Ba2Mn2O5", "space_group": "Imma", "property": "lattice thermal conductivity", "of": {"temperature_K": 600}, "method": {"name": "the phonons' Boltzmann equation with three-phonon, four-phonon and isotope scattering but none by electrons or spins, and wave-like tunnelling between branches, on forces from r²SCAN+U", "program": "The DFT code, phono3py 4.13 and FourPhonon 1.3, with our own scripts for the force constants", "known_error": "In our tests near 300 K, some in PBEsol, crystals that were too anharmonic for this method or had imaginary modes came out at 0.3 to 4 times the measured value."}, "notes": ["The crystal is taken as perfectly ordered, and any mixing of its elements on one kind of site, as in a solid solution, would usually lower the conductivity, and greatly if their masses differ widely.", "The forces are those of the ferromagnetic state that was calculated, at 0 K. Heat that the spins carry is left out, and so is their scattering of phonons. That scattering would lower the lattice's part, above all where the spins are disordered. In r²SCAN+U the crystal has no gap, or one of under 0.1 eV. Heat that electrons carry, which is most of a good metal's, is left out, and so is their scattering of phonons. In our test, InAs, InSb and black phosphorus, whose calculated gaps are under 0.1 eV, came within 13% of their measured conductivities. Cu, TiC and θ-TaN came within 15% of the lattice's part in published calculations that have that scattering, but W was 4 times as high. Al was about 2 to 3.5 times as high as published even without it. TiN, HfN, TaC and NbC, which were checked for their high values, were 4 to 9 times as high as published lattice parts.", "An element's sites are numbered in the order in which the structure lists them.", "The supercells' electrons are smeared by 0.2 eV, which weakens any anomaly that comes from the Fermi surface.", "Wavevectors q are in the reciprocal axes of the conventional cell. After ≡ comes the shortest equivalent one.", "The remaining notes are on the crystal's structure and ground state.", "r²SCAN+U can choose the wrong magnetic order, or give one to a crystal that really has none."], "caution": "Some of these results are doubtful; see the notes after them.", "values": {"conductivity_W_per_m_K": null}, "structure": {"cell": {"a": 5.744, "b": 16.136, "c": 5.746}, "sites": [["Ba", "8h", 0, 0.1158, 0.4947], ["Mn", "4a", 0, 0, 0], ["Mn", "4e", 0, 0.25, 0.0416], ["O", "4c", 0.25, 0.25, 0.25], ["O", "8g", 0.25, 0.0045, 0.25], ["O", "8h", 0, 0.1387, 0.9593]], "relaxed_in": "r²SCAN+U (U = 1.7 eV on Mn)", "starting_structure": "a calculated one from the Materials Project"}, "ground_state": {"method": "r²SCAN+U", "program": "dft", "energy_above_hull_meV_per_atom": 76, "magnetic_order": "ferromagnetic", "kind_of_order_is_decided_in_this_method": false}, "notes_on_the_results": {"notes": ["The conductivity isn't settled, since at 600 K the calculated widths of its phonons are on average 19.5% of their frequencies, counting none as over 100%, and we trust this perturbation theory only up to 8%. The fitted force constants give no imaginary phonon.", "The solution itself came to 1.05 W/(m K), as a mean over directions. That and the figures below may be far off, and count as no values. In our tests, crystals that were too anharmonic mostly came out at 0.4 to 0.9 times their measured conductivities, but CuI at 4 times. The force constants were fitted to the forces in 78 randomly displaced supercells, without the long-range forces of Born charges, which need a gap.", "By direction, the solution came to 1.30 W/(m K) along a, 0.95 along b and 0.89 along c.", "The heat capacity is 2.69 MJ/(m³ K). In displacements as large as classical thermal motion's, the cubic forces are 28% of the harmonic ones. The strongest bonds set that figure, which says little of a loosely held atom. Over all the modes, most of which carry little heat, the phonons' widths are on average 19.5% of their frequencies. Four-phonon collisions make 22% of the scattering of those that carry the heat.", "Half of the heat is carried by phonons below 68 cm⁻¹, and nine tenths below 308, in a spectrum that reaches 600. Half is carried by free paths of over 1.3 nm, in modes that hold 1.5% of the heat capacity. Half is carried by phonons that are faster than 2.7 km/s, and half by those that live longer than 0.64 ps. These medians follow whichever modes still carry the heat, so more scattering can raise them.", "By frequency, in steps of 50 cm⁻¹ from zero, the shares of the heat are 40, 24, 11, 6, 5, 4, 3 and 3%, with 5% above 400. By branch, counted from the lowest at each wavevector, the first 6 carry 9, 33, 15, 2, 3 and 2%, and the other 48 together 37%.", "These are the 8 modes with the largest shares of the heat on this mesh of 486 wavevectors, each with its number of equivalent wavevectors, its frequency, speed and lifetime, and their joint share: branch 2 at q = (1/9, 0, 0), ×2, 21 cm⁻¹, 3.2 km/s, 18 ps, 4.7%; branch 2 at q = (1/9, 0, 1/9), ×4, 31 cm⁻¹, 3.3 km/s, 8.0 ps, 3.8%; branch 2 at q = (0, 1/3, 0), ×2, 22 cm⁻¹, 3.1 km/s, 13 ps, 3.7%; branch 3 at q = (1/9, 1/3, 0), ×4, 50 cm⁻¹, 5.0 km/s, 2.4 ps, 2.7%; branch 2 at q = (1/9, 1/3, 1/9), ×8, 36 cm⁻¹, 3.1 km/s, 3.2 ps, 2.5%; branch 3 at q = (1/9, 0, 0), ×2, 36 cm⁻¹, 5.3 km/s, 3.4 ps, 2.4%; branch 3 at q = (1/9, 1/3, 1/9), ×8, 56 cm⁻¹, 4.4 km/s, 1.1 ps, 1.7%; branch 2 at q = (0, 1/3, 1/9), ×4, 29 cm⁻¹, 2.9 km/s, 4.3 ps, 1.7%. The modes nearest Γ also stand for the longer waves that the mesh misses, so their shares, and those of the lowest frequencies, depend on the mesh. The four-phonon rates are sampled at random, so the lifetime and share of a mode that is scattered mostly that way can be far off.", "It would be 15% higher without four-phonon scattering, the same with one isotope of each element, and 1% lower by relaxation times, which treat every collision as resisting the flow. Tunnelling between modes gives 57% of it, or 0.60 W/(m K), which is left out of the shares of the heat above. Our own correction for the longest sound waves, which phono3py's mesh samples poorly, gives 5% of the conductivity. In grains of 100 nm, whose walls scatter every phonon, it is 1.01 W/(m K), or 96% as much. That includes 0.60 W/(m K) of tunnelling, which was calculated again with the walls' scattering added to the modes' widths. Of the heat in those grains, tunnelling aside, half is carried below 74 cm⁻¹ and nine tenths below 320, and the lowest three branches carry 52%. With tunnelling, the conductivity within such a grain is 1.25 W/(m K) along a, 0.92 along b and 0.87 along c. Tunnelling isn't calculated again for the mean values without four-phonon scattering and with one isotope of each element, but is held at 0.60 W/(m K).", "By the fitted force constants, the lowest optical mode at Γ is 74 cm⁻¹, with 90% of its kinetic energy on O (85% on O1); and the lowest mode of the waves that double the cell, at the zone-boundary point q = (0, 0, 1) ≡ (0, 1, 0), is 48 cm⁻¹, moving the atoms mostly along c, with 66% of its kinetic energy on Ba, 18% on O and 16% on Mn (15% on Mn1). A mode can be low because its atoms are heavy, so these shares needn't show which atom is held most loosely.", "At 600 K its phonons are strongly damped. Heat then also shifts their frequencies, which is left out, and can change the value by a third or more.", "In its harmonic spectrum, by frozen waves, a mode at Γ or on the zone's boundary is too soft, beside the calculation's noise, to be sure of its frequency or that it's real.", "The remaining notes are on the crystal's structure and ground state.", "The crystal's relaxation began in space group Ima2 with 18 atoms in the primitive cell, and ended within 0.03 Å of the higher symmetry of space group Imma.", "The crystal lies 76 meV per atom above another structure of this formula, one from our own calculations in space group Ama2.", "The crystal comes out as a metal with its U, which suits insulators: a U favours moments, and an order of charges or orbitals that would open a gap can be missed."]}, "run_times": {"this_property": ["Drawing of randomly displaced supercells: 1 s on 4 vCPUs (Intel Xeon).", "r²SCAN+U single point, 82 runs (spin-polarised): from 23 s (54 atoms, 18 k-points) to 9.8 min (90 atoms, 48 k-points) on 16 vCPUs, summing to 3.4 h.", "phono3py and FourPhonon, phonon Boltzmann transport with three-phonon scattering and randomly sampled four-phonon processes, after a fit of force constants to given forces (18 atoms, 486 three-phonon q-points): 5.0 min on 16 vCPUs (AMD EPYC).", "Together these used 56 vCPU-hours."]}}